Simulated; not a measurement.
{"formula": "SrSAt", "space_group": "C2/m", "property": "relaxed structure and formation energy", "method": {"name": "r²SCAN+rVV10", "program": "our DFT code", "known_error": "On layered crystals in our tests, it missed measured formation enthalpies by 0.08 eV per atom and volumes by 1.9% on average."}, "notes": ["A learned potential took the relaxation's first steps, and DFT finished it. No distortion of lower symmetry was looked for, except any that an order of spins or orbitals brings, so the crystal may be unstable against one.", "The values with spin–orbit coupling rest on a further run, with no atom moved. All the others leave it out. In our tests on six compounds, our DFT code and VASP differed by 0.01 eV per atom on average in the coupling's effect on the formation energy.", "The hull is built from a list of measured and predicted phases of these elements, in the same method. Most of those were relaxed by a learned potential and then loosely by DFT, which in a few left the potential's cell as it was.", "Our list of phases has no other structure of this formula, so none was compared.", "Nearly all the compounds of At from which the hull is built are copies of like elements' compounds, so a missing competing phase is likelier than usual.", "Spin–orbit coupling, left out unless a result names it, is strong in At. In our r²SCAN tests it raised four astatides' formation energies by 0.2 eV per At atom, lowered KAtF₄'s by as much, and narrowed the astatides' gaps by up to 0.9 eV.", "Astatine has no stable isotope, so this crystal is radioactive.", "The gap in r²SCAN+rVV10 is typically 20 to 30% too narrow, by our tests.", "With spin–orbit coupling a gap in r²SCAN+rVV10 is usually too narrow, so it needn't be nearer the real one than the gap without."], "structure": {"cell": {"a": 7.789, "b": 5.206, "c": 11.252, "beta": 104.46}, "sites": [["Sr", "4i", 0.1681, 0, 0.3247], ["S", "4i", 0.4377, 0, 0.5747], ["At", "4i", 0.2568, 0, 0.8482]], "relaxed_in": "r²SCAN+rVV10", "before_relaxation": {"source": "a guess, made by putting other elements into another crystal's structure, with its cell estimated from like compounds, by learned potentials and a fit to DFT's volumes", "space_group": "C2/m", "cell": {"a": 8.004, "b": 5.203, "c": 11.833, "beta": 105.16}, "sites": [["Sr", "4i", 0.1658, 0, 0.3313], ["S", "4i", 0.4427, 0, 0.5719], ["At", "4i", 0.2608, 0, 0.8397]]}}, "values": {"formation_energy_eV_per_atom": -1.641, "energy_above_hull_meV_per_atom": 27, "band_gap_eV": 2.73, "gap_is_direct": false, "least_direct_gap_eV": 2.86, "density_g_per_cm3": 4.96, "volume_Å3_per_atom": 36.82, "magnetic_order": "none", "formation_energy_with_spin_orbit_eV_per_atom": -1.571, "band_gap_with_spin_orbit_eV": 2.23, "least_direct_gap_with_spin_orbit_eV": 2.28, "dimensions_of_bonding": 2, "is_polar": false, "nearest_neighbours_Å": {"S–S": 2.14, "Sr–S": 3.0, "Sr–At": 3.39}, "neighbours": {"Sr": "4 S (1 at 3.00, 2 at 3.03 and 1 at 3.06 Å) and 3 At at 3.39 Å", "S": "1 S at 2.14 Å and 4 Sr (1 at 3.00, 2 at 3.03 and 1 at 3.06 Å)", "At": "3 Sr at 3.39 Å"}, "lowest_mixture_of_other_formulas": [{"formula": "SrAt3", "space_group": "P2_1/m", "share_of_atoms": 0.444, "formation_energy_eV_per_atom": -1.264, "structure_is_by_analogy": true}, {"formula": "SrS", "space_group": "Fm-3m", "share_of_atoms": 0.444, "formation_energy_eV_per_atom": -2.489, "structure_is_from": "the Materials Project"}, {"formula": "S", "share_of_atoms": 0.111}], "energy_above_that_mixture_meV_per_atom": 27}, "notes_on_the_results": {"notes": ["Through its 4 S, Sr shares edges with 3 Sr, and corners with 6 Sr (Sr–S–Sr 102 to 118°). That count leaves out At.", "The strongest bonds, judged by their lengths, form layers, and the shortest contact between those is At–At at 4.32 Å.", "The formation energy is relative to fcc Sr (ferromagnetic in r²SCAN+rVV10, unlike the real metal; the moments lower that metal by about 8 meV per Sr atom), orthorhombic S₈ and solid At₂ (a calculated form, as the solid has never been made).", "The relaxed crystal is itself among the listed phases, one built by analogy with a form of SrSI.", "No moments survive from a start with parallel spins.", "The band gap is indirect, from the zone-boundary point k = (0.5, 0.5, −0.5) to a point near k = (0.35, 0, −0.26). The least direct gap lies at a point near k = (0.73, 0, −0.14). Here k is in the reciprocal axes of the conventional cell."]}, "run_times": {"relaxation_and_ground_state": ["The learned potential PET-MAD, first guess at the structure, which DFT may not use (6 atoms): 9 s on 4 vCPUs (AMD EPYC).", "Our DFT code, r²SCAN+rVV10 single point, 2 runs (6 atoms): 17 s (30 k-points) and 47 s (36 k-points, spin-polarised) on 4 vCPUs (Intel Xeon).", "Our DFT code, r²SCAN+rVV10 relaxation (6 atoms, 36 k-points, 27 steps): 8.2 min on 4 vCPUs (Intel Xeon).", "Our DFT code, r²SCAN+rVV10 relaxation (6 atoms, 192 k-points, 3 steps): 32 s on 16 vCPUs (Intel Xeon).", "Our DFT code, r²SCAN+rVV10 single point with band energies, 3 runs (6 atoms, 42 k-points): from 25 s (bands at 30 k-points) to 47 s (bands at 105 k-points) on 4 vCPUs (Intel Xeon), summing to 98 s.", "Our DFT code, r²SCAN+rVV10+SOC single point with band energies, 2 runs (6 atoms, 30 k-points): 26 s (bands at 10 k-points) and 2.1 min (with a search for the band edges over many further k-points) on 16 vCPUs (Intel Xeon).", "Together these used 93 vCPU-minutes."]}}